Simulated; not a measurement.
{"formula": "CuAu2", "space_group": "C2/m", "property": "orbital make-up of the electronic states", "method": {"name": "r²SCAN, with Löwdin's projections of the states", "program": "our DFT code", "known_error": "In our tests on 61 crystals, our DFT code and VASP agreed within 0.05 eV on a centre and 1 point on a share nine times in ten, but another choice of orbitals often changes a share by 10 to 60% of itself, and typically moves a centre by 0.1 eV, or by 0.3 for an early metal's d and 0.7 for a metal's p."}, "notes": ["Our DFT code projects the states on free atoms' orbitals, made orthogonal by Löwdin's method, and our own script averages over energy, so counts and shares are approximate.", "A shell's centre is the mean energy of the middle 80% of its filled states, over all its element's atoms, and its marks are the means around their 10% and 90% points. Its count includes its share of the bonds, so a formally empty shell has one too.", "Energies are from the Fermi level, and states are counted down to −12 eV. A shell may have gaps between its marks, so its centre is a mean and needn't be a level. Weight in a distant band can pull a mark far out, and the centre too.", "Densities of states are of both spins, and are converged to about 5%, except beside narrow peaks and in dips. Those at the Fermi level are averaged over about 0.1 eV, so beside a steep edge they take in its tail.", "These states are calculated without spin–orbit coupling, which would split Au 5d."], "caution": "Some of these results are doubtful; see the notes after them.", "structure": {"cell": {"a": 9.434, "b": 2.857, "c": 7.576, "beta": 113.75}, "sites": [["Cu", "4i", 0.185, 0, 0.0877], ["Au", "4i", 0.1654, 0, 0.5918], ["Au", "4i", 0.4993, 0, 0.2113]], "relaxed_in": "r²SCAN", "starting_structure": "a calculated one from the Alexandria database"}, "values": {"filled_shells": {"Cu 3d": {"electrons_per_atom": 9.8, "centre_eV": -2.54, "lower_mark_eV": -4.5, "upper_mark_eV": -1.7}, "Au 5d": {"electrons_per_atom": 9.8, "centre_eV": -4.54, "lower_mark_eV": -6.5, "upper_mark_eV": -2.3}}, "states_at_the_fermi_level_per_eV_per_atom": 0.26, "mean_states_per_eV_per_atom_in_ranges_from_the_fermi_level": {"−1.5 to 0 eV": 0.3, "−0.3 to 0 eV": 0.26, "0 to 0.3 eV": 0.27, "0 to 1.5 eV": 0.26}, "shares_at_the_fermi_level_percent": {"Au 5d": 21, "Cu 3d": 12, "the rest": 67}, "states_at_the_fermi_level_per_eV_per_atom_of_its_element": {"Cu 3d": 0.096, "Au 5d": 0.081}}, "ground_state": {"method": "r²SCAN", "program": "our DFT code", "energy_above_hull_meV_per_atom": 17, "magnetic_order": "none"}, "notes_on_the_results": {"notes": ["Within 1.5 eV of the Fermi level the density of states, per eV and atom and averaged over about 0.1 eV, is highest (0.47) at the lower end of that range. Within 1.5 eV of the Fermi level it is lowest (0.25) at the upper end of that range.", "The rest of the states lies in shells that aren't named, such as most elements' outer s, or in no orbital, as between the atoms. At the Fermi level it is so large that the named shells are a poor description. Most metals' empty p shells aren't projected on, so their neighbours' counts and shares take in part of that weight.", "The remaining notes are on the crystal's structure and ground state.", "The crystal lies 17 meV per atom above another structure of this formula, one from Alexandria in space group I4/mmm."]}, "run_times": {"this_property": ["Our DFT code, r²SCAN single point with density of states (6 atoms, 13×13×13 k-mesh, 25×25×25 k-mesh for the density of states): 2.0 min on 16 vCPUs (Intel Xeon)."]}}